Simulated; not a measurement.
{"formula": "Sc6Si2SeS3", "space_group": "C2/m", "property": "orbital make-up of the electronic states", "method": {"name": "r²SCAN, with Löwdin's projections of the states", "program": "our DFT code", "known_error": "In our tests on 61 crystals, our DFT code and VASP agreed within 0.05 eV on a centre and 1 point on a share nine times in ten, but another choice of orbitals often changes a share by 10 to 60% of itself, and typically moves a centre by 0.1 eV, or by 0.3 for an early metal's d and 0.7 for a metal's p."}, "notes": ["Our DFT code projects the states on free atoms' orbitals, made orthogonal by Löwdin's method, and our own script averages over energy, so counts and shares are approximate.", "A shell's centre is the mean energy of the middle 80% of its filled states, over all its element's atoms, and its marks are the means around their 10% and 90% points. Its count includes its share of the bonds, so a formally empty shell has one too.", "Energies are from the Fermi level, and states are counted down to −17 eV. A shell may have gaps between its marks, so its centre is a mean and needn't be a level. Weight in a distant band can pull a mark far out, and the centre too.", "Densities of states are of both spins, and are converged to about 5%, except beside narrow peaks and in dips. Those at the Fermi level are averaged over about 0.1 eV, so beside a steep edge they take in its tail.", "The rest of the states lies in shells that aren't named, such as most elements' outer s, or in no orbital, as between the atoms. Most metals' empty p shells aren't projected on, so their neighbours' counts and shares take in part of that weight.", "The d shell of Sc is wide enough to take in part of the neighbours' states, so its weight in the filled states and at the Fermi level can be too high.", "These states are calculated without spin–orbit coupling, which would split Se 4p."], "structure": {"cell": {"a": 16.511, "b": 3.763, "c": 7.61, "beta": 103.46}, "sites": [["Sc", "4i", 0.1662, 0, 0.585], ["Sc", "4i", 0.1704, 0, 0.0939], ["Sc", "4i", 0.4948, 0, 0.7364], ["Si", "4i", 0.3322, 0, 0.6635], ["Se", "2a", 0, 0, 0], ["S", "2c", 0, 0, 0.5], ["S", "4i", 0.3363, 0, 0.1627]], "relaxed_in": "r²SCAN", "starting_structure": "a calculated one from the Alexandria database"}, "values": {"filled_shells": {"Sc 3d": {"electrons_per_atom": 1.9, "centre_eV": -3.04, "lower_mark_eV": null, "upper_mark_eV": -0.5}, "Si 3p": {"electrons_per_atom": 3.3, "centre_eV": -2.07, "lower_mark_eV": -4.2, "upper_mark_eV": -1.0}, "Se 4p": {"electrons_per_atom": 4.7, "centre_eV": -4.8, "lower_mark_eV": -6.2, "upper_mark_eV": -3.6}, "S 3p": {"electrons_per_atom": 4.8, "centre_eV": -5.1, "lower_mark_eV": -6.3, "upper_mark_eV": -3.9}}, "states_at_the_fermi_level_per_eV_per_atom": 0.3, "mean_states_per_eV_per_atom_in_ranges_from_the_fermi_level": {"−1.5 to 0 eV": 0.3, "−0.3 to 0 eV": 0.28, "0 to 0.3 eV": 0.31, "0 to 1.5 eV": 0.65}, "shares_at_the_fermi_level_percent": {"Sc 3d": 81, "Si 3p": 6, "S 3p": 4, "Se 4p": 2, "the rest": 7}, "states_at_the_fermi_level_per_eV_per_atom_of_its_element": {"Sc 3d": 0.49, "Si 3p": 0.11, "Se 4p": 0.064, "S 3p": 0.048}}, "ground_state": {"method": "r²SCAN", "program": "our DFT code", "energy_above_hull_meV_per_atom": 32, "magnetic_order": "none"}, "notes_on_the_results": {"notes": ["Part of Sc 3d lies far down, among the s bands, which pull its lower mark down to −7.9 eV, so that isn't given as a value.", "Within 1.5 eV of the Fermi level the density of states, per eV and atom and averaged over about 0.1 eV, is highest (1.20) at the upper end of that range. Within 1.5 eV of the Fermi level it is lowest (0.16) at −0.60 eV."]}, "run_times": {"this_property": ["Our DFT code, r²SCAN single point with density of states (12 atoms, 500 k-points, 2,916-point k-mesh for the density of states): 74 s on 16 vCPUs (AMD EPYC)."]}}